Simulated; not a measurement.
{"formula": "AgAu2GeSe4", "space_group": "I222", "property": "optical response and colour of a metal", "method": {"name": "r²SCAN+rVV10", "program": "dft", "known_error": "In our tests on 21 metals, its reflectance near 633 nm missed the measured one by 4 percentage points in the median, but by 19 to 28 in copper, TiN and AuAl₂, and in an earlier test by 38 in VN."}, "notes": ["The spectrum is that of independent particles, without local fields or spin–orbit coupling. The free electrons' damping isn't calculated, but taken as 0.1 eV. The transitions between bands are smeared by 0.1 eV, and their lifetimes, which would smooth peaks and dips, are left out.", "A reflectance is a flat surface's at normal incidence, and the colour is that of its mirror reflection in daylight. They and ε are means over polarisations. The film is free-standing and has that mean ε, and the sunlight is AM1.5G. The sphere is far smaller than the wavelength, and a value for a range is a mean over photon energy. The dip is the lowest clear local minimum from 390 to 750 nm, and its place is only rough.", "r²SCAN+rVV10 puts the filled d bands of Au too high, so any transitions from them begin too low, in a true metal by some tenths of an eV. Local fields would change ε most for light polarised perpendicular to its layers.", "The lowest plasmon is taken as the first energy at which ε₁ rises through zero with an ε₂ under 2, or under 5 if that zero is sharp. The strongest peak of energy loss can lie far higher. Over 8 eV ε₁ often grazes zero, so the plasmon can be many eV wide, and another zero could have counted. Its energy hasn't been tested against measurement."], "values": {"unscreened_plasma_energy_of_free_electrons_eV": 1.65, "least_unscreened_plasma_energy_over_polarisations_eV": 1.58, "polarisation_of_plasmon_and_onset": "none, as they are those of the mean ε", "lowest_plasmon_eV": 13.94, "interband_onset_eV": null, "reflectance_percent": {"450 nm": 33, "550 nm": 32, "633 nm": 27, "650 nm": 26}, "permittivity_at_633_nm": {"ε1": 9.4, "ε2": 2.0}, "dip_in_reflectance": {"wavelength_nm": 410, "reflectance_percent": 26}, "interband_ε2": {"0.5 eV": 20, "0.75 eV": 9.3, "1 eV": 3.9, "1.25 eV": 0.85, "1.5 eV": 1.4, "2 eV": 2.0, "3 eV": 4.2, "5 eV": 11}, "colour_CIELAB": {"L*": 63, "a*": -6, "b*": -1, "C*": 6}, "sunlight_absorbed_by_an_opaque_piece_percent": 70, "daylight_through_a_10_nm_film_percent": 55, "width_of_hyperbolic_range_eV": 0.0, "absorption_of_a_small_sphere_in_water_um2_per_um3": {"400 to 700 nm": 7.3, "700 to 1350 nm": 6.1}, "mean_interband_ε2_from_800_to_2500_nm": 5.8}, "structure": {"cell": {"a": 6.616, "b": 6.344, "c": 9.022}, "sites": [["Ag", "2a", 0, 0, 0], ["Au", "4h", 0.5, 0.2685, 0], ["Ge", "2d", 0, 0.5, 0], ["Se", "8k", 0.2009, 0.2831, 0.8414]], "relaxed_in": "r²SCAN+rVV10", "starting_structure": "a calculated one from the Alexandria database"}, "ground_state": {"method": "r²SCAN+rVV10", "program": "dft", "energy_above_hull_meV_per_atom": 96, "magnetic_order": "none"}, "notes_on_the_results": {"notes": ["The free electrons' plasma energy is 1.65 eV (1.6 along a, 1.7 along b and 1.7 along c). The mean ε₁ first rises through zero at 1.04 eV, but with an ε₂ of 3.5 that is too damped to count as a plasmon. With such a loss a zero counts only if its width is under a fifth of its energy, and this one's width is 0.46 eV. The lowest zero that is sharp, or has little loss, is the plasmon at 13.94 eV. By axis, the lowest plasmons are: none under 8 eV (a zero at 0.47 eV is too damped) along a, 1.23 eV (a zero at 0.13 eV is too damped) along b and none under 8 eV (a zero at 0.92 eV is too damped) along c.", "Up to 8 eV, the mean ε₂ of the transitions between bands has local peaks of 7.3 at 2.6 eV and 11 at 4.8 eV. It is already over 1 at 0.3 eV, the lowest energy that is looked at, so no onset is given. A clear window, in which it stays under 1 just above the plasmon, is looked for only where the plasmon lies under 5 eV.", "At 633 nm, depending on the polarisation, it reflects 28% along a, 27% along b and 25% along c, a contrast of 2 points by the unrounded values.", "Between 0.5 and 5 eV, a small sphere of it in water absorbs with its most prominent peak at 1.07 eV, where its cross-section for each volume is 16 μm² per μm³ and ε is −3.0 + 3.4i for the polarisation that absorbs most. By 5 eV that cross-section has risen further, to 34. The sphere's plasmon needs ε₁ near −3.5 and a small ε₂.", "From 5.18 eV to 7.18 eV, ε₁ is negative for one polarisation and positive for another, and that is the widest of several such stretches. But to count as hyperbolic it has to be larger in size than ε₂ in both, and no such range is 0.05 eV wide. Within that stretch it comes nearest at 6.95 eV, where ε is −1.3 + 7.2i along a, 1.0 + 5.7i along b and 0.01 + 5.4i along c."]}, "run_times": {"this_property": ["r²SCAN+rVV10 single point with independent-particle optics (8 atoms, 7×7×7 k-mesh, 122 bands, k·p interpolation between the k-points): 2.2 min on 4 vCPUs (Intel Xeon)."]}}